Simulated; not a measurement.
{"formula": "K2Ag2PbF6", "space_group": "C2/m", "property": "relaxed structure and formation energy", "method": {"name": "r²SCAN", "program": "dft", "known_error": "On oxides and halides in our tests, it missed measured formation enthalpies by 0.07 eV per atom and volumes by 1% on average. Its competing phases and elements may have used any of our builds. Put on one zero, their energies agreed within 0.13 meV per atom in nine of ten, but about one magnetic run in fifty ended in another state."}, "notes": ["A learned potential took the relaxation's first steps, and DFT finished it. No distortion of lower symmetry was looked for, except any that an order of spins or orbitals brings, so the crystal may be unstable against one.", "The values with spin–orbit coupling rest on a further run, with no atom moved. All the others leave it out. In our tests on four compounds of Pb, formation energies lay 0.12 eV per atom below measured enthalpies on average without the coupling, and 0.03 below with it.", "The hull is built from a list of measured and predicted phases of these elements, in the same method. Most of those were relaxed by a learned potential and then loosely by DFT, which in a few left the potential's cell as it was.", "In our tests the cohesive energies of 22 transition metals missed by 0.4 eV per atom on average, and a compound carries its elements' errors in proportion.", "Without spin–orbit coupling, which lowers free atoms of Tl, Pb, Bi and Po, the cohesive energy is too high.", "A label such as F1 counts that element's sites, in the structure's order.", "The formation energy is relative to bcc K, fcc Ag, fcc Pb and F₂ molecules.", "Our list of phases has no other structure of this formula, so none was compared.", "r²SCAN puts Cu's and Ag's filled d levels too high, so such a compound's gap is typically 1 to 2 eV too narrow, and can close.", "With spin–orbit coupling a gap in r²SCAN is usually too narrow, so it needn't be nearer the real one than the gap without."], "values": {"formation_energy_eV_per_atom": -2.12, "energy_above_hull_meV_per_atom": 86, "cohesive_energy_eV_per_atom": 3.53, "band_gap_eV": 3.13, "gap_is_direct": false, "least_direct_gap_eV": 3.33, "density_g_per_cm3": 5.02, "volume_Å3_per_atom": 18.51, "magnetic_order": "none", "formation_energy_with_spin_orbit_eV_per_atom": -2.085, "band_gap_with_spin_orbit_eV": 3.02, "least_direct_gap_with_spin_orbit_eV": 3.21, "dimensions_of_bonding": 3, "is_polar": false, "nearest_neighbours_Å": {"Ag–F": 2.17, "Pb–F": 2.43, "K–F": 2.61}, "neighbours": {"K": "5 F (1 at 2.61, 2 at 2.62 and 2 at 2.64 Å) [distorted KF₅ square pyramid; 3 more F at 3.46 to 3.52 Å]", "Ag": "5 F (1 at 2.17, 2 at 2.30 and 2 at 2.91 Å) and 1 Ag at 2.76 Å", "Pb": "6 F (2 at 2.43 and 4 at 2.45 Å) [PbF₆ octahedron, angles 82 to 98°]", "F1": "1 Ag at 2.17 Å, 1 Pb at 2.43 Å and 1 K at 2.61 Å", "F2": "2 Ag at 2.30 and 2.91 Å, 1 Pb at 2.45 Å and 2 K at 2.62 and 2.64 Å"}, "shortest_distances_of_other_pairs_Å": {"K–Ag": 3.37, "K–K": 3.75, "K–Pb": 3.78, "Ag–Pb": 3.79}, "lowest_mixture_of_other_formulas": [{"formula": "KAg4F4", "space_group": "I4/m", "share_of_atoms": 0.409, "formation_energy_eV_per_atom": -1.479, "structure_is_from": "our own calculations"}, {"formula": "KPbF3", "space_group": "R-3", "share_of_atoms": 0.341, "formation_energy_eV_per_atom": -2.714, "structure_is_from": "our own calculations"}, {"formula": "K3PbF7", "space_group": "I4_1/a", "share_of_atoms": 0.25, "formation_energy_eV_per_atom": -2.704, "structure_is_by_analogy": true}], "energy_above_that_mixture_meV_per_atom": 86}, "structure": {"cell": {"a": 11.871, "b": 6.208, "c": 6.118, "beta": 115.42}, "sites": [["K", "4i", 0.2347, 0, 0.6564], ["Ag", "4i", 0.4189, 0, 0.2571], ["Pb", "2a", 0, 0, 0], ["F", "4i", 0.2171, 0, 0.068], ["F", "8j", 0.0787, 0.2607, 0.3315]], "relaxed_in": "r²SCAN", "before_relaxation": {"source": "a calculated one from the Alexandria database", "space_group": "C2/m", "cell": {"a": 11.773, "b": 6.53, "c": 6.619, "beta": 117.82}, "sites": [["K", "4i", 0.2282, 0, 0.6519], ["Ag", "4i", 0.4269, 0, 0.2559], ["Pb", "2a", 0, 0, 0], ["F", "4i", 0.2171, 0, 0.0416], ["F", "8j", 0.0804, 0.2528, 0.3151]]}}, "notes_on_the_results": {"notes": ["Through its 5 F, Ag shares a face with 1 Ag, and corners with 5 Pb. Through its 6 F, Pb shares corners with 10 Ag. That count leaves out K.", "No moments survive from a start with parallel spins.", "The band gap is indirect, from the zone-boundary point k = (0, 0, 0.5) to the zone-boundary point k = (0.5, 0.5, 0). The least direct gap lies at the zone-boundary point k = (0.5, 0.5, 0). Here k is in the reciprocal axes of the conventional cell."]}, "run_times": {"relaxation_and_ground_state": ["The learned potential PET-MAD, first guess at the structure, which DFT may not use (11 atoms): 11 s on 4 vCPUs (AMD EPYC).", "r²SCAN single point, 3 runs (11 atoms): from 9 s (30 k-points) to 31 s (192 k-points) on 4 vCPUs (Intel Xeon), summing to 61 s.", "r²SCAN relaxation (11 atoms, 48 k-points, 6 steps): 23 s on 4 vCPUs (Intel Xeon).", "r²SCAN single point with band energies (11 atoms, 48 k-points, bands at 109 k-points): 4 s on 16 vCPUs (AMD EPYC).", "r²SCAN single point with band energies, 2 runs (11 atoms, 48 k-points): 16 s (bands at 38 k-points) and 28 s (bands at 40 k-points) on 4 vCPUs (Intel Xeon).", "r²SCAN+SOC single point with band energies, 2 runs (11 atoms, 30 k-points): 14 s (bands at 11 k-points) and 19 s (with a search for the band edges over many further k-points) on 16 vCPUs (Intel Xeon).", "Together these used 19 vCPU-minutes."]}}